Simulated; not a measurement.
{"formula": "BaCuScTe2Se", "space_group": "Cmcm", "property": "point defect", "of": {"defect": "Cr on Sc's site"}, "method": {"name": "DD-RSH-CAM supercell at one k-point, with the atoms held where r²SCAN+rVV10 left them after a search in PBEsol, and corrected for its size", "program": "Our DFT code for the hybrid's energies, with VASP 6.6.1 for the search and the defect's orbitals, our DFT code for the band gap and the permittivities, our DFT code for the step to the valence-band top, and pydefect 0.10.1 for the correction", "known_error": "Only four levels of V to Ni in semiconductors were checked, which were 0.5 eV from measured ones on average and up to 1.2. Any check of this hybrid's levels against measurement, here or in the notes, used r²SCAN's step from the supercell's highest filled level to the valence-band top. None was repeated with the hybrid's own step, which is used here. That step is calculated in our DFT code. Those checks against measurement, and any on this hybrid's levels in the notes, took its energies from VASP, and weren't repeated with our DFT code's, which are used here."}, "notes": ["Charges from +3 to −1 were calculated, in a supercell of 48 atoms whose images lie 9.6 Å apart. There, at one mean-value k-point, away from Γ, VASP relaxed 29 defect structures with PBEsol, and then, with r²SCAN+rVV10, the best at each charge that the defect held. A relaxation stops, often at its first step in the second functional, once it is predicted to gain under 4 meV more in the first or 8 meV in the second, and that gain is counted. One that runs out of steps may have up to 50 meV left. The size correction (after Kumagai and Oba) uses a static permittivity of 15 to 25 by axis.", "Where Cr has a partly filled d or f shell, its levels are less sure, since its structures and spins come from semilocal functionals, and a hybrid too can misplace such a shell.", "Only the nearest neighbours are listed, so longer bonds may be left out.", "The remaining notes are on the crystal's structure and ground state.", "r²SCAN+rVV10 puts Cu's and Ag's filled d levels too high, so such a compound's gap is typically 0.6 to 1.1 eV too narrow, and can close.", "With spin–orbit coupling a gap in r²SCAN+rVV10 is usually too narrow, so it needn't be nearer the real one than the gap without."], "structure": {"cell": {"a": 4.225, "b": 14.522, "c": 10.556}, "sites": [["Ba", "4c", 0, 0.2656, 0.25], ["Cu", "4c", 0, 0.5277, 0.25], ["Sc", "4a", 0, 0, 0], ["Te", "8f", 0, 0.3652, 0.5535], ["Se", "4c", 0, 0.9393, 0.25]], "relaxed_in": "r²SCAN+rVV10", "starting_structure": "a calculated one from the Open Quantum Materials Database"}, "values": {"host_band_gap_eV": 1.22, "stable_charges": [0, -1], "transition_levels": [{"charges": "0/-1", "above_valence_band_eV": 0.31, "below_conduction_band_eV": 0.91}]}, "ground_state": {"method": "r²SCAN+rVV10", "program": "our DFT code", "energy_above_hull_meV_per_atom": 4, "magnetic_order": "none"}, "notes_on_the_results": {"notes": ["VASP then ran DD-RSH-CAM on four of the defect's structures and on the perfect cell, with the atoms held. Those are the states that were stable in r²SCAN or might become so, with any other spin that lay lowest in PBEsol but that neither of the two could hold, and the hybrid hasn't tested any other charge. The valence-band top is the perfect cell's highest level, moved by DD-RSH-CAM's own step from its k-point to the true top, and the gap of 1.2 eV is DD-RSH-CAM's by our DFT code. These values leave out spin–orbit coupling, which narrows the ground state's gap by 0.14 eV. The step from the perfect cell's highest filled level to the valence-band top is 0.37 eV, by two DD-RSH-CAM runs in our DFT code on r²SCAN+rVV10's structures: the perfect supercell at its one k-point, and the crystal's own cell on a k-mesh. Having only one k-point shifts that level, usually downwards through the exact exchange, and counting the step from it cancels that error. DD-RSH-CAM's share of exact exchange falls from 100% at short range to 11% at long range, which is the inverse of the crystal's electronic permittivity, and is half way between at 0.4 Å. In our tests DD-RSH-CAM gives Cu₂O its measured gap, but makes those of CuCl, CuBr and CuI 0.5 to 0.8 eV too wide. Our DFT code then ran each of VASP's DD-RSH-CAM supercells again, with its own PAW files, starting from VASP's spins, and sought no other spin. The hybrid's energies and forces, the potentials for its size corrections and the perfect cell's levels are all our DFT code's. VASP's runs give only the shapes and heights of the defect's orbitals, which decide whether a state counts, and the atoms' shares of the spin.", "As the Fermi level rises through the gap, the defect's charge goes from 0 to −1. (0/−1) lies 0.31 eV above the valence-band top and 0.91 eV below the conduction-band bottom. No positive state was found to be stable in the gap.", "Counting from the valence-band top, the study from r²SCAN+rVV10's energies, in HSE06's gap of 1.0 eV, has (0/−1) at 0.77 eV. That puts (0/−1) 0.24 eV below HSE06's conduction-band bottom.", "At a charge of 0, with three unpaired electrons and 85% of the atoms' spin on one Cr, it has 2 Se at 2.68 Å and 4 Te at 2.83 Å, where Sc had 2 Se at 2.78 Å and 4 Te at 2.93 Å. At a charge of −1, with four unpaired electrons and 95% of the atoms' spin on one Cr, it has 4 Te at 2.86 Å, 2 Se at 2.88 Å and 4 Cu at 3.46 Å, where Sc had 2 Se at 2.78 Å, 4 Te at 2.93 Å and 4 Cu at 3.40 Å.", "In DD-RSH-CAM some of the charge is in a band at a charge of +3 and +1, so those are left out."]}, "run_times": {"this_property": ["Our DFT code, r²SCAN DFPT permittivity and Born charges with their ground state (12 atoms, 96 k-points, 324-point k-mesh for the density and further k-points of its own for the field's response): 2.6 min on 16 vCPUs (AMD EPYC).", "Our DFT code, RPA@r²SCAN dielectric matrix at one q-point with its ground state (12 atoms, 3 k-points, 1,351 empty bands, 150 eV screening cutoff): 31 s on 16 vCPUs (AMD EPYC).", "Our DFT code, DD-RSH-CAM single point (12 atoms, 81 k-points): 2.6 min on 16 vCPUs (AMD EPYC).", "Our DFT code, DD-RSH-CAM's screened stand-in single point with band energies (12 atoms, 81 k-points, bands at 1 k-point): 3.5 min on 16 vCPUs (AMD EPYC).", "Our DFT code, r²SCAN single point, 2 runs (12 atoms): 16 s (48 k-points) and 30 s (144 k-points) on 4 vCPUs (AMD EPYC).", "Our DFT code, r²SCAN single point with band energies (12 atoms, 96 k-points, bands at 99 k-points): 16 s on 16 vCPUs (AMD EPYC).", "Our DFT code, r²SCAN single point with band energies (12 atoms, 96 k-points, bands at 8 k-points): 22 s on 4 vCPUs (AMD EPYC).", "Our DFT code, HSE06 single point with band energies (12 atoms, 81 k-points, bands at 1 k-point): 3.4 min on 16 vCPUs (AMD EPYC).", "Our DFT code, HSE06 single point (12 atoms, 81 k-points): 3.7 min on 16 vCPUs (AMD EPYC).", "Our DFT code, r²SCAN single point with band energies (12 atoms, 81 k-points, bands at 4 k-points): 14 s on 4 vCPUs (Intel Xeon).", "Our DFT code, r²SCAN DFPT Γ-point phonons, permittivity and Born charges with their ground state (12 atoms, 96 k-points, 324-point k-mesh for the density and further k-points of its own for the field's response): 3.1 min on 16 vCPUs (AMD EPYC).", "pydefect, finite-size charge corrections, 35 runs: 2 to 4 s each on 4 vCPUs, summing to 89 s.", "Our DFT code, DD-RSH-CAM single point of the perfect supercell for the step to the valence-band top (48 atoms, 1 k-point): 88 s on 16 vCPUs (Intel Xeon).", "Our DFT code, DD-RSH-CAM single point with band edges for the step to the valence-band top (12 atoms, 72 k-points): 1.9 min on 16 vCPUs (Intel Xeon).", "Our DFT code, DD-RSH-CAM single point of a supercell, 5 runs (48 atoms, 1 k-point): from 4.3 min to 19 min (both of those: spin-polarised) on 4 vCPUs (Intel Xeon), summing to 47 min.", "Its runs, timed or not, include those on the perfect crystal, and the semilocal search for the defect's structures."]}}